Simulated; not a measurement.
{"formula": "MoNi9Si2", "space_group": "P4/mmm", "property": "optical response and colour of a metal", "method": {"name": "r²SCAN", "program": "dft", "known_error": "In our tests on 21 metals, its reflectance near 633 nm missed the measured one by 4 percentage points in the median, but by 19 to 28 in copper, TiN and AuAl₂, and in an earlier test by 38 in VN."}, "notes": ["The spectrum is that of independent particles, without local fields or spin–orbit coupling. The free electrons' damping isn't calculated, but taken as 0.1 eV. The transitions between bands are smeared by 0.1 eV, and their lifetimes, which would smooth peaks and dips, are left out.", "A reflectance is a flat surface's at normal incidence, and the colour is that of its mirror reflection in daylight. They and ε are means over polarisations. The film is free-standing and has that mean ε, and the sunlight is AM1.5G. The sphere is far smaller than the wavelength, and a value for a range is a mean over photon energy.", "The lowest plasmon is taken as the first energy at which ε₁ rises through zero with an ε₂ under 2, or under 5 if that zero is sharp. The strongest peak of energy loss can lie far higher. Over 8 eV ε₁ often grazes zero, so the plasmon can be many eV wide, and another zero could have counted. Its energy hasn't been tested against measurement."], "values": {"unscreened_plasma_energy_of_free_electrons_eV": 2.62, "least_unscreened_plasma_energy_over_polarisations_eV": 1.67, "polarisation_of_plasmon_and_onset": "across c", "lowest_plasmon_eV": 19.18, "interband_onset_eV": null, "reflectance_percent": {"450 nm": 60, "550 nm": 65, "633 nm": 67, "650 nm": 67}, "permittivity_at_633_nm": {"ε1": -9.1, "ε2": 33}, "interband_ε2": {"0.5 eV": 54, "0.75 eV": 58, "1 eV": 49, "1.25 eV": 55, "1.5 eV": 51, "2 eV": 31, "3 eV": 15, "5 eV": 8.2}, "plasmonic_quality_−ε1/ε2_at_633_nm": 0.28, "colour_CIELAB": {"L*": 84, "a*": -1, "b*": 4, "C*": 4}, "sunlight_absorbed_by_an_opaque_piece_percent": 35, "daylight_through_a_10_nm_film_percent": 15, "width_of_hyperbolic_range_eV": 0.0, "absorption_of_a_small_sphere_in_water_um2_per_um3": {"400 to 700 nm": 12, "700 to 1350 nm": 2.7}, "mean_interband_ε2_from_800_to_2500_nm": 53}, "structure": {"cell": {"a": 3.515, "c": 10.511}, "sites": [["Mo", "1a", 0, 0, 0], ["Ni", "1c", 0.5, 0.5, 0], ["Ni", "2e", 0, 0.5, 0.5], ["Ni", "2h", 0.5, 0.5, 0.3362], ["Ni", "4i", 0, 0.5, 0.1731], ["Si", "2g", 0, 0, 0.3408]], "relaxed_in": "r²SCAN", "starting_structure": "a guess, made by putting other elements into a structure that a learned potential had relaxed, and scaling its cell"}, "ground_state": {"method": "r²SCAN", "program": "dft", "energy_above_hull_meV_per_atom": 50, "magnetic_order": "none"}, "notes_on_the_results": {"notes": ["The free electrons' plasma energy is 2.62 eV (3.0 across c and 1.7 along c). The plasmon is given for light polarised across c, where the crystal conducts best. That polarisation's ε₁ first rises through zero at 0.51 eV, but with an ε₂ of 60 that is too damped to count as a plasmon. The lowest zero that is sharp, or has little loss, is the plasmon at 19.18 eV.", "For light polarised across c, the ε₂ of the transitions between bands is already over 1 at 0.3 eV, the lowest energy that is looked at, so no onset is given. A clear window, in which it stays under 1 just above the plasmon, is looked for only where the plasmon lies under 5 eV.", "At 633 nm, depending on the polarisation, it reflects 69% across c and 63% along c, a contrast of 6 points.", "The absorption of a small sphere of it in water has no strong, clear peak between 0.5 and 5 eV, but rises to 65 μm² per μm³ by 5 eV. The sphere's plasmon needs ε₁ near −3.5 and a small ε₂.", "From 1.45 eV to 1.80 eV, ε₁ is negative for one polarisation and positive for another, and that is the widest of several such stretches. But to count as hyperbolic it has to be larger in size than ε₂ in both, and no such range is 0.05 eV wide. Within that stretch it comes nearest at 1.52 eV, where ε is −5.3 + 53i across c and 4.3 + 43i along c."]}, "run_times": {"this_property": ["r²SCAN single point with independent-particle optics (12 atoms, 432 k-points, 189 bands, k·p interpolation between the k-points): 3.1 min on 4 vCPUs (Intel Xeon)."]}}